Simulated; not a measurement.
{"material": "amorphous Ge₂₅Sb₁₆Se₅₉", "family": "infrared chalcogenide glasses", "design": {"base": "Se", "second": "Sb", "second_percent": 16, "third": "Ge", "third_percent": 25, "fourth": null, "fourth_percent": 0}, "nominal_atomic_percent": {"Ge": 25.0, "Sb": 16.0, "Se": 59.0}, "method": "One cell of this glass, which learned potentials quenched from the melt and DFT then relaxed. One cell's values scatter about the glass's. The melts were cooled under a load, which was chosen to bring six trial glasses near their measured densities. So fast a quench leaves more disorder than a real glass has, and the composition may really crystallise or unmix. VASP then calculated the cells in r²SCAN+rVV10 at one k-point, without spin. A cell counts as relaxed if no force is over 0.15 eV/Å. A learned potential proposes how the ions follow a strain or a field, and directions in which it slides are pinned. That can leave one cell's modulus a fifth too high. The moduli are Voigt's averages, an upper bound. Neighbours are counted within 0.4 Å of the sum of their covalent radii but not across four-membered rings, and their means are over the atoms. The mean bond length averages each kind of bond's median. The formation energy is from the elements' crystals and molecules, whose runs had their own cutoff and k-meshes, with no correction. The electrons' responses are plain r²SCAN's. The spectrum is of independent electrons on a finer mesh, with the empty bands raised by HSE06's shift. Tauc's line is fitted where α is 100,000 to 400,000 per cm. The index is at 1550 nm, from that spectrum alone. The index leaves out the defects' absorption, below the Tauc gap or under 0.25 eV in r²SCAN. A nearly gapless cell's index can be a fifth from the others'.", "check_against_measurements": {"summary": "Against measurements on chalcogenide films and glasses, this method's mean error, and its root-mean-square error in a change, were: density 3% low and 4% (32 cases, and 1 with no value); Young's modulus 14% low and 20% (32 cases); index 7% high and 11% (18 cases); dielectric constant κ 4% high and 24% (8 cases, and 2 with no value); Tauc gap 22% low and 29% (27 cases). Over amorphous materials of all sorts, they were 1% high and 2% for 50 bond lengths, and 1% high and 13% for 53 coordination numbers. Between like materials the Tauc gap did no better than predicting no change. There were too few cases to judge dielectric constant κ. No formation energy or thermal conductivity was compared.", "properties": {"density": {"bar": "met", "least_change_taken_as_resolved": "10%"}, "Young's modulus": {"bar": "missed, with an error in a change of 20%, against a bar of 13% and 44% for predicting no change", "least_change_taken_as_resolved": "22%"}, "refractive index": {"bar": "missed, with an error in a change of 11%, against a bar of 3.5% and 22% for predicting no change", "least_change_taken_as_resolved": "13%"}, "mean bond length": {"bar": "missed, with an error in a change of 2.7% among films, against a bar of 2% and 22% for predicting no change", "least_change_taken_as_resolved": "4%"}, "mean coordination number": {"bar": "missed, with an error in a change of 13% (15% among films), against a bar of 10% and 69% for predicting no change", "least_change_taken_as_resolved": "17%"}}, "failed": {"Tauc gap, between like materials": "an error in a change of 29%, against a bar of 9% and 24% for predicting no change"}}, "atoms_in_the_cell": {"Ge": 25, "Sb": 16, "Se": 59}, "density_g_per_cm3": 4.569, "youngs_modulus_gpa": 17.701, "mean_coordination": 2.66, "mean_bond_length_angstrom": 2.481, "formation_energy_ev_per_atom": -0.17, "static_dielectric_constant": 12.182, "refractive_index": 2.881, "tauc_gap_ev": 1.241, "bulk_modulus_gpa": 13.467, "shear_modulus_gpa": 6.909, "electronic_dielectric_constant": 7.8, "hse06_gap_between_levels_at_gamma_ev": 1.229, "failures": [], "structure_from_the_learned_potential": {"cubic_cell_side_angstrom": 14.35, "positions_angstrom": {"Ge": [[0.096, 9.293, 10.076], [11.706, 8.54, 8.028], [10.352, 12.152, 3.432], [10.32, 0.332, 6.503], [7.643, 2.108, 1.977], [4.927, 11.313, 3.056], [2.166, 2.888, 6.337], [4.947, 3.662, 3.764], [13.044, 0.936, 12.195], [12.38, 13.868, 0.933], [8.712, 7.089, 7.183], [6.141, 8.828, 14.326], [9.769, 8.354, 0.05], [3.454, 5.758, 1.223], [1.73, 10.939, 4.798], [11.195, 9.578, 11.491], [4.2, 1.044, 7.824], [1.667, 5.58, 4.082], [9.527, 4.4, 4.171], [13.229, 4.451, 5.964], [9.012, 10.819, 6.337], [13.153, 4.272, 13.023], [6.909, 5.435, 9.858], [9.013, 10.788, 11.694], [2.08, 4.886, 12.91]], "Sb": [[6.639, 3.896, 6.812], [13.283, 11.858, 6.349], [10.449, 4.966, 1.667], [4.697, 2.897, 11.274], [3.642, 13.395, 11.244], [7.054, 12.61, 9.737], [5.07, 7.43, 4.069], [2.1, 8.577, 12.768], [0.315, 12.853, 2.004], [1.002, 5.868, 9.418], [3.254, 14.088, 0.322], [13.196, 1.56, 8.934], [8.775, 14.29, 0.974], [6.63, 6.324, 13.269], [5.241, 11.656, 5.819], [8.197, 10.55, 14.252]], "Se": [[2.539, 3.851, 2.685], [1.291, 12.503, 13.95], [11.974, 8.792, 13.597], [6.262, 9.226, 2.521], [2.66, 5.239, 6.196], [12.987, 10.983, 10.776], [11.656, 2.376, 10.902], [6.558, 7.502, 10.914], [2.335, 9.902, 10.485], [5.13, 5.423, 8.322], [3.717, 13.215, 8.571], [14.071, 7.235, 11.224], [0.722, 3.883, 11.186], [11.851, 13.449, 13.012], [3.77, 1.354, 5.469], [11.786, 13.834, 8.333], [13.707, 6.068, 4.285], [2.635, 10.826, 2.612], [7.814, 10.122, 9.761], [6.383, 1.687, 8.386], [10.827, 7.66, 10.038], [3.661, 3.313, 13.717], [8.753, 4.776, 8.419], [2.423, 2.461, 8.631], [5.421, 12.773, 1.251], [1.217, 13.084, 5.639], [10.989, 7.218, 6.263], [7.961, 6.098, 5.041], [13.134, 5.042, 8.277], [8.22, 13.129, 3.228], [1.947, 0.459, 2.411], [5.383, 11.568, 11.516], [5.639, 0.598, 11.897], [11.871, 13.528, 4.735], [5.294, 1.955, 2.06], [0.54, 5.646, 0.124], [6.879, 9.696, 6.441], [14.11, 8.804, 7.791], [0.254, 0.133, 10.609], [9.066, 13.131, 11.306], [2.54, 7.568, 3.106], [4.03, 9.849, 14.01], [10.893, 1.155, 1.827], [3.448, 6.534, 11.881], [9.83, 7.422, 2.239], [11.377, 11.648, 1.411], [10.752, 10.735, 7.972], [9.24, 6.49, 13.024], [3.36, 9.871, 6.211], [5.803, 5.666, 2.297], [7.143, 3.712, 11.488], [8.39, 13.046, 6.694], [13.953, 9.978, 4.519], [11.076, 3.48, 5.786], [8.216, 2.402, 4.292], [0.065, 2.424, 5.399], [10.082, 10.036, 4.379], [8.33, 3.927, 0.591], [13.985, 2.141, 13.979]]}}, "structure_relaxed_by_dft": {"cubic_cell_side_angstrom": 14.52, "positions_angstrom": {"Ge": [[0.044, 9.463, 10.176], [11.718, 8.781, 8.248], [10.557, 12.395, 3.462], [10.66, 0.363, 6.532], [7.808, 2.138, 2.143], [5.161, 11.428, 2.993], [2.169, 2.978, 6.506], [4.923, 3.465, 4.398], [13.14, 0.988, 12.269], [12.533, 13.96, 0.837], [8.712, 7.017, 7.452], [6.156, 8.857, 14.361], [9.79, 8.339, 0.09], [3.347, 5.814, 1.417], [1.886, 11.156, 4.816], [11.309, 9.725, 11.725], [4.154, 0.808, 7.796], [1.626, 5.697, 4.225], [9.749, 4.449, 4.315], [13.387, 4.682, 6.184], [9.263, 11.071, 6.524], [13.266, 4.389, 12.922], [7.154, 5.236, 9.87], [9.078, 10.889, 11.883], [2.024, 5.031, 13.098]], "Sb": [[6.892, 3.441, 6.595], [13.353, 11.915, 6.117], [10.57, 5.052, 1.787], [4.546, 3.124, 11.371], [3.365, 13.406, 11.112], [6.997, 12.606, 9.893], [5.102, 7.495, 4.134], [2.071, 8.734, 12.88], [0.477, 13.144, 1.8], [1.001, 6.014, 9.524], [3.57, 14.482, 0.406], [13.432, 1.592, 8.981], [8.894, 14.501, 0.96], [6.639, 6.286, 13.319], [5.522, 11.798, 5.755], [8.274, 10.547, 14.445]], "Se": [[2.065, 4.041, 2.667], [1.608, 12.959, 13.967], [12.0, 8.821, 13.828], [6.288, 9.221, 2.456], [2.783, 5.285, 6.296], [13.184, 11.107, 11.144], [11.766, 2.35, 10.895], [6.507, 7.284, 10.909], [2.318, 10.012, 10.545], [5.508, 5.082, 8.177], [3.672, 13.096, 8.506], [14.263, 7.398, 11.334], [0.802, 3.993, 11.25], [11.954, 13.638, 13.069], [3.622, 1.398, 5.448], [12.166, 13.95, 8.292], [13.915, 6.418, 4.676], [2.805, 11.147, 2.634], [7.788, 10.122, 10.048], [6.391, 1.352, 8.151], [10.954, 7.833, 10.273], [3.617, 3.424, 13.877], [9.292, 5.047, 8.926], [2.411, 2.259, 8.737], [5.615, 12.854, 1.15], [1.133, 13.173, 5.819], [10.96, 7.505, 6.461], [8.118, 5.989, 5.205], [13.258, 5.182, 8.502], [8.41, 13.334, 3.254], [2.02, 0.605, 2.38], [5.294, 11.85, 11.743], [5.199, 0.651, 11.743], [12.135, 13.832, 4.596], [5.513, 1.863, 2.551], [0.335, 5.8, 14.473], [7.14, 9.867, 6.487], [14.129, 9.045, 7.892], [0.248, 0.197, 10.73], [9.005, 13.232, 11.461], [2.553, 7.693, 3.256], [4.044, 9.898, 14.163], [11.092, 1.144, 1.702], [3.422, 6.667, 12.076], [9.82, 7.484, 2.316], [11.51, 11.794, 1.405], [10.795, 10.977, 8.333], [9.238, 6.546, 13.149], [3.586, 10.074, 6.155], [5.628, 5.564, 2.545], [7.102, 3.564, 11.619], [8.664, 13.317, 6.703], [14.343, 10.13, 4.367], [11.267, 3.648, 6.007], [8.81, 2.237, 4.308], [0.031, 2.659, 5.579], [10.498, 10.334, 4.604], [8.384, 4.036, 0.813], [14.065, 2.282, 14.001]]}}, "run_times": ["melt and quench on a learned NEP in LAMMPS, and an anneal on PET-MAD-S 1.6, 6 runs (100 atoms): 835 to 987 s each on 4 vCPUs (AMD EPYC, Intel Xeon).", "r²SCAN+rVV10 relaxation in VASP, 6 runs (100 atoms): 847 to 1,457 s each on 16 vCPUs (AMD EPYC, Intel Xeon).", "r²SCAN response to a field in VASP, with no result: 80 s on 16 vCPUs (AMD EPYC).", "r²SCAN+rVV10 elastic constants in VASP, 6 runs (100 atoms): 608 to 1,403 s each on 16 vCPUs (AMD EPYC, Intel Xeon).", "HSE06 levels in VASP, 4 runs (100 atoms): 150 to 222 s each on 16 vCPUs (Intel Xeon).", "r²SCAN optical spectrum in VASP, 4 runs (100 atoms): 374 to 607 s each on 16 vCPUs (AMD EPYC, Intel Xeon).", "r²SCAN response to a field in VASP, 3 runs (100 atoms): 1,102 to 2,375 s each on 16 vCPUs (AMD EPYC, Intel Xeon).", "r²SCAN+rVV10 force constants in VASP, 3 runs (100 atoms): 391 to 845 s each on 16 vCPUs (AMD EPYC, Intel Xeon)."]}